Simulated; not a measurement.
{"formula": "SrPdP2O7", "space_group": "Imma", "property": "phonon spectrum", "method": {"name": "harmonic phonons by finite displacements in r²SCAN", "program": "Our DFT code for the forces and phonopy 4.13 for the interpolation, with our own scripts for the force constants and sums", "known_error": "In our tests of r²SCAN, 11 of 136 crystals with a measured structure had an imaginary mode, and in 7 crystals whose lowest mode was at 20i to 73i cm⁻¹, VASP's lay within 9 cm⁻¹ of it."}, "notes": ["The force constants are from frozen waves at 5 distinct wavevectors, on a superlattice that is at least 11 Å across.", "The LO–TO splitting is from Born charges and ε∞ found by perturbation theory in our DFT code with r²SCAN.", "The optical frequencies at Γ are without the shift of the longitudinal modes.", "The zone's boundary is listed only where a wave doubles the cell.", "The dispersion's lines are in the reciprocal axes of the conventional cell, and run from Γ up to the wave that doubles the primitive cell. A point with * is interpolated, which is least sure for the lowest branches, and can make a real mode imaginary. At ζ = 0 the longitudinal modes have their shift for that direction. A mode with * that lies below the lowest calculated one may be the interpolation's own error.", "A negative frequency is an imaginary one.", "Wavevectors q are in the reciprocal axes of the conventional cell. After ≡ comes the shortest equivalent one."], "caution": "Some of these results are doubtful; see the notes after them.", "structure": {"cell": {"a": 5.973, "b": 13.434, "c": 7.449}, "sites": [["Sr", "4a", 0, 0, 0], ["Pd", "4c", 0.25, 0.25, 0.25], ["P", "8h", 0, 0.1437, 0.553], ["O", "4e", 0, 0.25, 0.6533], ["O", "8h", 0, 0.0629, 0.6891], ["O", "16j", 0.2147, 0.1416, 0.4372]], "relaxed_in": "r²SCAN", "starting_structure": "a calculated one from the Alexandria database"}, "values": {"has_imaginary_modes": true, "most_imaginary_frequency_cm-1": -22, "most_imaginary_at": "Γ", "highest_frequency_cm-1": 1263, "optical_frequencies_at_gamma_cm-1": [-22, 73, 100, 102, 107, 109, 111, 112, 139, 143, 143, 173, 175, 177, 179, 182, 187, 206, 227, 239, 272, 276, 280, 290, 290, 293, 310, 343, 346, 371, 399, 404, 423, 460, 472, 482, 485, 506, 524, 561, 588, 596, 602, 614, 620, 639, 650, 734, 758, 885, 890, 959, 966, 979, 985, 988, 990, 1013, 1059, 1202, 1209, 1217, 1236], "highest_longitudinal_frequency_at_gamma_cm-1": 1262, "frequencies_at_zone_boundary_cm-1": {"q = (0, 0, 1) ≡ (0, 1, 0)": [-16, 16, 58, 59, 72, 78, 89, 102, 109, 115, 125, 138, 143, 156, 168, 171, 186, 191, 195, 198, 205, 225, 236, 259, 270, 287, 288, 291, 292, 318, 336, 355, 368, 404, 410, 426, 458, 467, 473, 499, 506, 523, 565, 571, 593, 598, 610, 648, 649, 656, 745, 755, 885, 902, 954, 979, 981, 985, 988, 989, 1017, 1059, 1195, 1216, 1234, 1257], "q = (0, 1/2, 1/2)": [29, 54, 56, 57, 69, 79, 93, 104, 106, 114, 124, 131, 136, 137, 164, 171, 174, 193, 198, 210, 230, 233, 236, 240, 249, 286, 292, 295, 305, 314, 344, 348, 377, 392, 408, 415, 458, 481, 482, 489, 512, 518, 572, 580, 592, 605, 610, 624, 649, 658, 740, 757, 888, 893, 961, 966, 986, 988, 991, 1007, 1013, 1056, 1198, 1214, 1233, 1262], "q = (1/2, 0, 1/2)": [35, 64, 70, 73, 77, 88, 102, 112, 115, 118, 119, 131, 141, 147, 170, 179, 181, 185, 191, 201, 226, 230, 232, 234, 280, 282, 287, 290, 313, 319, 328, 331, 393, 401, 402, 405, 461, 462, 474, 491, 517, 518, 579, 583, 596, 610, 615, 620, 642, 646, 743, 750, 883, 887, 959, 966, 986, 987, 995, 1004, 1049, 1058, 1201, 1216, 1217, 1240], "q = (1/2, 1/2, 0)": [64, 64, 67, 67, 89, 89, 100, 100, 118, 118, 128, 128, 134, 134, 173, 173, 188, 188, 197, 197, 231, 231, 232, 232, 282, 282, 292, 292, 316, 316, 328, 328, 397, 397, 402, 402, 462, 462, 485, 485, 520, 520, 575, 575, 600, 600, 624, 624, 643, 643, 747, 747, 885, 885, 963, 963, 993, 993, 1000, 1000, 1059, 1059, 1210, 1210, 1224, 1224]}, "dispersion_cm-1": {"(ζ, 0, 0)": {"ζ = 0": [0, 0, 0, 52, 73, 102, 107, 109, 111, 112, 127, 139, 143, 143, 173, 175, 177, 179, 187, 187, 206, 239, 243, 272, 280, 282, 289, 290, 293, 310, 343, 346, 371, 399, 404, 423, 460, 472, 482, 485, 510, 524, 561, 588, 596, 612, 614, 620, 639, 650, 734, 758, 885, 890, 959, 966, 979, 988, 990, 1013, 1059, 1075, 1202, 1209, 1217, 1236], "ζ = 1/2*": [60, 63, 65, 73, 79, 86, 105, 105, 107, 118, 125, 126, 141, 146, 174, 175, 183, 189, 193, 201, 225, 231, 232, 236, 279, 286, 290, 293, 314, 316, 326, 332, 393, 402, 402, 403, 462, 463, 477, 490, 519, 521, 570, 582, 593, 609, 614, 631, 639, 644, 743, 750, 884, 887, 960, 965, 993, 994, 995, 1006, 1048, 1069, 1206, 1215, 1223, 1224], "ζ = 1": [-16, 16, 58, 59, 72, 78, 89, 102, 109, 115, 125, 138, 143, 156, 168, 171, 186, 191, 195, 198, 205, 225, 236, 259, 270, 287, 288, 291, 292, 318, 336, 355, 368, 404, 410, 426, 458, 467, 473, 499, 506, 523, 565, 571, 593, 598, 610, 648, 649, 656, 745, 755, 885, 902, 954, 979, 981, 985, 988, 989, 1017, 1059, 1195, 1216, 1234, 1257]}, "(0, ζ, 0)": {"ζ = 0": [-22, 0, 0, 0, 73, 100, 102, 107, 109, 111, 112, 139, 143, 157, 173, 177, 179, 182, 187, 200, 206, 227, 239, 272, 276, 280, 289, 290, 293, 310, 344, 347, 371, 399, 404, 423, 460, 472, 482, 498, 506, 524, 561, 588, 596, 602, 614, 639, 650, 655, 734, 758, 890, 902, 959, 977, 979, 985, 988, 990, 1013, 1059, 1202, 1209, 1236, 1256], "ζ = 1/2*": [-31, 31, 36, 67, 69, 72, 90, 101, 111, 114, 117, 139, 142, 158, 172, 181, 186, 187, 189, 192, 206, 226, 237, 265, 275, 283, 287, 291, 295, 314, 341, 350, 369, 404, 404, 423, 459, 472, 476, 498, 506, 523, 562, 582, 591, 601, 611, 645, 649, 655, 740, 757, 888, 902, 957, 978, 980, 985, 988, 990, 1015, 1059, 1197, 1215, 1235, 1256], "ζ = 1": [-16, 16, 58, 59, 72, 78, 89, 102, 109, 115, 125, 138, 143, 156, 168, 171, 186, 191, 195, 198, 205, 225, 236, 259, 270, 287, 288, 291, 292, 318, 336, 355, 368, 404, 410, 426, 458, 467, 473, 499, 506, 523, 565, 571, 593, 598, 610, 648, 649, 656, 745, 755, 885, 902, 954, 979, 981, 985, 988, 989, 1017, 1059, 1195, 1216, 1234, 1257]}, "(0, 0, ζ)": {"ζ = 0": [-22, 0, 0, 0, 73, 100, 102, 107, 111, 112, 112, 139, 143, 155, 174, 175, 177, 179, 182, 187, 206, 227, 239, 272, 276, 289, 290, 293, 299, 310, 343, 346, 371, 404, 405, 423, 460, 482, 485, 486, 506, 524, 561, 588, 596, 602, 614, 620, 650, 651, 741, 758, 885, 890, 959, 966, 985, 988, 990, 1013, 1013, 1059, 1202, 1217, 1236, 1262], "ζ = 1/2*": [27, 34, 43, 68, 75, 85, 103, 105, 108, 108, 118, 133, 136, 143, 159, 172, 173, 196, 198, 209, 227, 230, 240, 242, 247, 291, 293, 293, 303, 311, 343, 348, 378, 391, 411, 416, 459, 476, 482, 491, 512, 518, 574, 578, 587, 606, 609, 633, 647, 654, 740, 758, 886, 895, 959, 968, 986, 987, 991, 1004, 1016, 1056, 1197, 1222, 1227, 1262], "ζ = 1": [-16, 16, 58, 59, 72, 78, 89, 102, 109, 115, 125, 138, 143, 156, 168, 171, 186, 191, 195, 198, 205, 225, 236, 259, 270, 287, 288, 291, 292, 318, 336, 355, 368, 404, 410, 426, 458, 467, 473, 499, 506, 523, 565, 571, 593, 598, 610, 648, 649, 656, 745, 755, 885, 902, 954, 979, 981, 985, 988, 989, 1017, 1059, 1195, 1216, 1234, 1257]}}, "density_of_states": {"bin_width_cm-1": 100, "percent_of_modes": [11, 18, 14, 9, 9, 8, 8, 3, 3, 8, 4, 1, 5], "percent_imaginary": "<0.1"}, "mean_frequency_cm-1": null, "zero_point_energy_meV_per_atom": null, "vibrational_entropy_J_per_K_mol_atoms": null, "isochoric_heat_capacity_J_per_K_mol_atoms": null}, "ground_state": {"method": "r²SCAN", "program": "our DFT code", "energy_above_hull_meV_per_atom": 0, "magnetic_order": "none"}, "notes_on_the_results": {"notes": ["There are imaginary modes at 2 of the 5 wavevectors that were calculated. The lowest calculated mode is 22i cm⁻¹ at Γ. It has 48% of its kinetic energy on O, 28% on Pd and 19% on Sr. O moves furthest. So the crystal would probably distort at 0 K, unless zero-point motion prevents it. Heat can make such a structure stable, which harmonic phonons can't show.", "The sums over the modes don't count as values, since they need every mode to be real. With every imaginary mode taken as a real one of the same size, the sums over the zone give a mean frequency of 476 cm⁻¹, a zero-point energy of 88.4 meV per atom, and at 298 K an entropy of 18.5 and a heat capacity of 16.5 J/(K·mol of atoms). The lowest gap in the spectrum runs from 355 to 368 cm⁻¹.", "The remaining notes are on the crystal's structure and ground state.", "In our tests on compounds of Rh, Ir, Pd, Pt or Au with oxygen or a halogen, so narrow a gap in r²SCAN was typically 45 to 65% narrower than HSE06's, which may itself be too wide."]}, "run_times": {"this_property": ["Our DFT code, r²SCAN single point, 93 runs: from 15 s (22 atoms, 192 k-points) to 97 s (44 atoms, 96 k-points) on 16 vCPUs, summing to 85 min.", "Our DFT code, r²SCAN DFPT permittivity and Born charges with their ground state (22 atoms, 96 k-points, further k-points of its own for the field's response): 95 s on 16 vCPUs (AMD EPYC).", "phonopy, phonon spectrum and thermal properties from given force constants (22 atoms): 9 s on 4 vCPUs (AMD EPYC).", "phonopy, phonon density of states from given force constants (22 atoms): 5 s on 4 vCPUs (AMD EPYC).", "phonopy, phonon dispersion from given force constants (22 atoms): 2 s on 4 vCPUs (AMD EPYC).", "Together these used 23 vCPU-hours."]}}